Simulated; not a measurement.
{"formula": "Mg2TaN3", "space_group": "C2/m", "property": "point defect", "of": {"defect": "Tm on Mg's site", "site": ["Mg", "4g", 0, 0.3372, 0]}, "method": {"name": "r²SCAN supercell at one k-point, searched from several starting structures in PBEsol, relaxed in VASP, given its energies by single points in our DFT code, corrected for its size, and set against HSE06's band edges, with the 4f electrons of Tm held in the core, as many as Tm³⁺ has", "program": "VASP 6.6.1 for the supercells' structures, with our DFT code for their energies, our DFT code for the band edges and the permittivity, and pydefect 0.10.1 for the correction", "known_error": "This sort of defect wasn't checked systematically, but donors' levels deeper than 0.1 eV were 0.4 eV from measured ones on average, and anion vacancies' 0.6 eV; any level at which the 4f shell of Tm gains or loses an electron is missing, and so is any charge that needs one; formation energies were 0.5 eV off for Schottky and Frenkel pairs, nearly all in halides, and a like calculation of neutral oxygen vacancies was 0.8 eV off. All those tests but the oxygen vacancies' had VASP's energies for the supercells, and not our DFT code's. The cells weren't relaxed again in our DFT code, which would usually change the energies only slightly."}, "notes": ["Charges from +1 to −1 were calculated, in a supercell of 96 atoms whose images lie 10.7 Å apart. There, at one mean-value k-point, away from Γ, VASP relaxed twelve defect structures with PBEsol, and then, with r²SCAN, the best at each charge that the defect held. A relaxation stops, often at its first step in the second functional, once it is predicted to gain under 4 meV more in the first or 8 meV in the second, and that gain is counted. One that runs out of steps may have up to 50 meV left. The size correction (after Kumagai and Oba) uses a static permittivity of 22 to 81 by axis. Of three sites it is on the one that is lowest at a charge of +1, by 0.02 and 0.35 eV in PBEsol. Its other charges were started only there, and on another site its levels may differ.", "Only the nearest neighbours are listed, so longer bonds may be left out.", "The remaining notes are on the crystal's structure and ground state.", "The gap in r²SCAN is typically 20 to 30% too narrow, by our tests."], "caution": "Some of these results are doubtful; see the notes after them.", "structure": {"cell": {"a": 5.35, "b": 9.251, "c": 5.351, "beta": 109.64}, "sites": [["Mg", "2a", 0, 0, 0], ["Mg", "2d", 0, 0.5, 0.5], ["Mg", "4g", 0, 0.3372, 0], ["Ta", "4h", 0, 0.168, 0.5], ["N", "4i", 0.2308, 0, 0.7377], ["N", "8j", 0.2479, 0.1743, 0.2672]], "relaxed_in": "r²SCAN", "starting_structure": "a guess, made by putting other elements into another crystal's structure, and relaxing or resizing it with learned potentials"}, "values": {"host_band_gap_eV": 2.13, "stable_charges": [1, 0], "further_charges_may_be_stable": true, "transition_levels": [{"charges": "+1/0", "above_valence_band_eV": 2.13, "below_conduction_band_eV": 0.0, "kind": "shallow donor"}], "formation_energy_with_fermi_level_at_valence_band_top_eV": {"+1": -1.56, "0": 0.57}, "formation_energy_with_fermi_level_in_mid_gap_eV": -0.49, "growth_for_these_energies": {"favours_the_defect": "most", "chemical_potentials_from_elements_at_0_K_eV": {"Tm": -1.79, "Mg": 0.0}, "in_equilibrium_with": ["solid TmN from the Materials Project", "solid MgTa₂N₃ from the Materials Project"]}}, "ground_state": {"method": "r²SCAN", "program": "our DFT code", "energy_above_hull_meV_per_atom": 0, "magnetic_order": "none"}, "notes_on_the_results": {"notes": ["Aligned by the mean electrostatic potential, HSE06's valence-band top lies 0.52 eV below r²SCAN's, and its conduction-band bottom 0.08 eV above r²SCAN's, whose gap is 1.54 eV with the supercell's settings. These values leave out spin–orbit coupling, which narrows the ground state's gap by 0.03 eV. Unless it is said below, a deep level stays put while those edges move, so its depth changes by that edge's shift.", "The formation energies and levels are from single points in our DFT code with r²SCAN, at the same k-point, on the structures that VASP relaxed: the perfect cell's and the defect's at a charge of +1. The elements' energies are our DFT code's too, as the chemical potentials are. The structures, the spins, the orbitals that decide which states count and the band masses are VASP's. So are r²SCAN's own gap and band edges above. Our DFT code holds the 4f electrons of Tm in the core too, with an f projector that was set by agreement with VASP.", "The level (+1/0) is shallow: no deeper state of its electron was found by a search that began in PBEsol, and a hydrogen-like model with a calculated band mass of 0.42 free-electron masses binds it by under 0.01 eV.", "At a charge of +1, it has 6 N at 2.25 to 2.29 Å, where Mg had 6 N at 2.19 to 2.27 Å.", "The 4f electrons of Tm are held in the core, so any band edge, level or trapping that they would bring is left out. At a charge of −1 the extra electrons spread widely from each of the search's usual starting structures that settled in PBEsol, whose conduction band lies too low. So four distorted starting structures were relaxed again at a k-point where that band lies 0.34 eV higher. None gave a settled structure with those electrons localised in the gap. A DX centre isn't ruled out.", "N₂ is taken as no richer than at 1000 K and 1 bar, and all else is at 0 K. With the Fermi level less than 1.56 eV above the valence-band top its energy is below zero, so it would form until it had pushed the Fermi level back."]}, "run_times": {"this_property": ["Our DFT code, r²SCAN single point, 2 runs: 6 s (12 atoms, 84 k-points) and 82 s (96 atoms, 1 k-point) on 4 vCPUs.", "Our DFT code, r²SCAN single point (96 atoms, 1 k-point, charged cell): 22 s on 16 vCPUs (Intel Xeon).", "Our DFT code, HSE06 single point with band energies (12 atoms, 84 k-points, bands at 2 k-points): 51 s on 16 vCPUs (AMD EPYC).", "Our DFT code, r²SCAN single point with band energies (12 atoms, 180 k-points, bands at 4 k-points): 6 s on 4 vCPUs (AMD EPYC).", "Our DFT code, r²SCAN DFPT Γ-point phonons, permittivity and Born charges with their ground state (12 atoms, 5×5×5 k-mesh, further k-points of its own for the field's response): 26 s on 16 vCPUs (AMD EPYC).", "pydefect, finite-size charge corrections, 11 runs: 2 to 3 s each on 4 vCPUs, summing to 31 s.", "Its runs, timed or not, include those on the perfect crystal, and any on an element, but not those behind its hull of competing phases."]}}